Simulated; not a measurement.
{"material": "amorphous Zn₄₃In₃₃Ga₂₄ oxide", "nominal_atomic_percent": {"Ga": 10.5, "In": 14.44, "O": 56.24, "Zn": 18.82}, "how_its_cells_were_made": "The learned potential PET-MAD-S 1.6 cooled 6 melts of about 101 atoms (starting temperature 3100 to 3600 K) at 68 to 79 K/ps, with its pressure corrected to DFT's, to 45% of their starting temperature, and then to 300 K in a few ps. VASP, in r²SCAN+rVV10 without spin, then relaxed each glass's atoms and volume at 0 K. Springs kept the hot anions from pairing. So fast a quench leaves more disorder than a real glass has, and the composition may really crystallise or unmix.", "cell": "Number 3 of 6. One cell's values scatter about the glass's.", "atoms_in_the_cell": {"Ga": 11, "In": 15, "O": 58, "Zn": 19}, "structure": {"method": "A learned potential's quench, last relaxed in r²SCAN+rVV10 by our DFT code.", "cubic_cell_side_angstrom": 10.939, "positions_angstrom": {"Ga": [[6.02, 4.26, 6.06], [9.5, 0.43, 4.23], [10.32, 3.22, 9.19], [7.3, 2.16, 8.63], [6.98, 10.9, 6.22], [5.42, 1.48, 4.17], [4.69, 5.76, 4.33], [7.82, 4.33, 10.63], [3.99, 5.35, 1.41], [1.11, 10.11, 0.73], [8.33, 5.92, 4.84]], "In": [[7.85, 3.48, 3.08], [9.32, 8.57, 6.74], [0.02, 1.92, 1.45], [3.44, 6.43, 7.66], [0.09, 5.32, 6.37], [1.46, 5.35, 3.15], [1.97, 3.26, 7.55], [1.34, 10.9, 5.94], [10.04, 10.91, 9.36], [5.13, 2.04, 1.27], [5.05, 4.08, 9.5], [2.68, 1.06, 9.85], [8.34, 10.0, 1.08], [4.4, 1.26, 6.99], [7.17, 6.87, 1.67]], "O": [[7.97, 10.64, 10.11], [6.58, 9.09, 1.98], [7.86, 4.83, 1.44], [10.69, 3.47, 7.29], [4.46, 3.81, 0.6], [3.64, 5.51, 9.53], [9.76, 6.76, 5.8], [7.12, 5.89, 6.29], [1.31, 10.32, 9.87], [8.35, 1.0, 5.65], [2.32, 6.13, 1.2], [1.16, 2.56, 9.43], [4.63, 0.74, 10.75], [10.28, 8.91, 8.56], [9.99, 3.22, 0.16], [0.03, 1.37, 4.91], [5.11, 6.77, 1.56], [3.8, 2.65, 8.51], [6.61, 3.7, 7.8], [5.39, 10.92, 5.26], [9.09, 1.84, 8.65], [7.42, 9.12, 5.88], [2.53, 7.83, 9.07], [4.36, 5.17, 6.13], [1.85, 0.87, 1.13], [9.42, 2.03, 2.92], [6.56, 1.87, 2.76], [5.45, 2.55, 5.64], [3.47, 10.83, 8.21], [1.17, 3.2, 2.68], [3.58, 4.83, 3.22], [0.16, 0.44, 7.59], [0.02, 6.48, 10.57], [6.41, 0.67, 7.9], [2.58, 1.87, 5.99], [9.07, 4.66, 9.26], [6.31, 4.73, 4.15], [8.71, 10.21, 3.1], [8.12, 7.47, 8.33], [10.33, 9.7, 5.22], [2.2, 10.11, 4.15], [1.99, 8.93, 6.52], [10.49, 5.76, 2.44], [4.8, 7.58, 4.64], [6.6, 5.61, 9.9], [6.77, 2.78, 10.33], [1.23, 4.31, 5.0], [5.07, 7.76, 7.72], [1.66, 5.36, 7.67], [3.15, 9.45, 1.39], [10.26, 0.04, 0.58], [3.91, 1.65, 3.11], [7.9, 7.16, 3.6], [0.56, 8.84, 1.94], [8.69, 7.89, 0.57], [5.45, 8.93, 10.13], [9.04, 4.23, 4.66], [1.84, 7.31, 3.91]], "Zn": [[6.37, 7.5, 9.26], [10.48, 4.94, 0.72], [3.99, 9.09, 8.8], [1.29, 9.06, 8.31], [10.36, 7.4, 1.46], [9.93, 1.73, 6.7], [2.92, 0.04, 2.63], [1.94, 6.35, 10.18], [2.4, 7.88, 2.12], [2.5, 2.75, 4.14], [6.08, 7.65, 6.13], [7.8, 5.52, 8.07], [7.36, 9.02, 3.82], [3.13, 8.5, 5.02], [6.08, 10.74, 9.82], [10.67, 3.17, 4.16], [0.55, 8.8, 4.01], [9.52, 7.43, 9.67], [4.9, 8.78, 1.05]]}}, "density": {"method": "The volume that VASP's r²SCAN+rVV10 gave after the learned potential's quench.", "known_error": "It was 4% from the measured density (root mean square) in 45 oxide glasses and dense films.", "g_per_cm3": 5.91}, "thermal_conductivity": {"method": "Calculated by the harmonic theory of Allen and Feldman, in r²SCAN+rVV10 without spin, by our plane-wave PAW DFT code. That relaxed the cell's atoms again at its volume, to 0.003 eV/Å, and found its force constants by perturbation theory, at 500 eV and Γ. They were interpolated to 4×4×4 wavevectors, with the long-ranged forces of the Born charges. A mode's diffusivity sums its couplings to the others by the heat flux, and we gave that sum's delta function a Gaussian's standard deviation of 0.95 meV, which is four spacings of the lower half of the modes. The modes have Bose–Einstein statistics, and the structure is frozen at every temperature. Anharmonicity, the long free paths of sound waves, any electrons' heat and a film's interfaces are left out.", "known_error": "It usually reads low, and it failed its check on films. For about 55 bulk oxide glasses at room temperature, it gave a median 0.8 of the measured value, and 0.65 to 1.1 for eight in ten. About a quarter of those were measured as diffusivities, which we multiplied by our own heat capacities. For 19 oxide and nitride films the median was 0.8 too, but that range was 0.5 to 1.6, and it predicted the changes between one laboratory's films no better than assuming none. In–Zn and In–Ga–Zn oxides read 0.45 to 0.75, and no oxide of Hf or Zr could be checked. Other temperatures are nearly unchecked, and the cold values can be much lower still, as Si₃N₄'s was at 100 K.", "at_300_k_w_per_m_k": 0.764, "along_x_y_and_z_at_300_k_w_per_m_k": [0.792, 0.734, 0.766], "by_temperature_w_per_m_k": {"100 K": 0.454, "150 K": 0.583, "200 K": 0.668, "250 K": 0.725, "300 K": 0.764, "400 K": 0.81, "500 K": 0.835, "600 K": 0.85}}, "dielectric_response": {"method": "Perturbation theory in r²SCAN+rVV10 by our DFT code, on a shifted 2×2×2 mesh, with the ions' part from the harmonic modes at Γ. One soft mode can dominate that part in a cell.", "known_error": "These weren't themselves checked against measurements. In 356 oxide cells both constants were a median 2% above those of a method in VASP, whose static constant erred by about 25% against measured oxides. That one was 1.6 to 1.8 times too high for five of nine films with much La or Zr, and only 0.4 to 0.6 of the four highest measured constants, those of Nb₂O₅, SrTa₂O₆, LaLuO₃ and a bismuth borate.", "electronic_dielectric_constant": 4.21, "static_dielectric_constant": 14.3, "mean_born_charges_e": {"Ga": 2.88, "In": 3.18, "O": -2.05, "Zn": 2.09}}, "run_times": ["r²SCAN+rVV10 relaxation, perturbation theory with a field and Allen–Feldman sums in our DFT code (103 atoms): 586 s on 16 vCPUs (AMD EPYC)."]}